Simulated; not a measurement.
{"formula": "TlSrMnCl6", "space_group": "P-3", "property": "magnetic ground state among collinear orders", "method": {"name": "r²SCAN+U+rVV10 (U = 1.7 eV on Mn)", "program": "dft", "known_error": "On oxides and halides with a U in our tests, it told rightly whether a magnet has a net moment or is an antiferromagnet in 158 of 184, missed measured ordered moments by 0.3 μB on average, and gave an order to 10 of 11 that really have none. Its competing phases and elements may have used any of our builds. Put on one zero, their energies agreed within 0.13 meV per atom in nine of ten, but about one magnetic run in fifty ended in another state."}, "notes": ["The moments are spins alone, and a site's is that within a sphere whose radius is about 0.4 of its atom's shortest bond.", "The values with spin–orbit coupling rest on a further run, with no atom moved and the spins started along c. All the others leave it out.", "In our tests on five chlorides and bromides, the gap in r²SCAN with a U was up to 1.5 eV too narrow."], "caution": "Some of these results are doubtful; see the notes after them.", "structure": {"cell": {"a": 6.986, "c": 11.94}, "sites": [["Tl", "1a", 0, 0, 0], ["Tl", "1b", 0, 0, 0.5], ["Sr", "2d", "1/3", "2/3", 0.2084], ["Mn", "2d", "1/3", "2/3", 0.7324], ["Cl", "6g", 0.0062, 0.3868, 0.6432], ["Cl", "6g", 0.066, 0.7173, 0.8846]], "relaxed_in": "r²SCAN+U+rVV10 (U = 1.7 eV on Mn)", "starting_structure": "a calculated one from the Alexandria database"}, "values": {"magnetic_order": "antiferromagnetic", "kind_of_order_is_decided_in_this_method": true, "net_moment_μB_per_formula_unit": 0.0, "site_moments_μB": {"Mn": [4.36, -4.36]}, "with_spin_orbit": {"sizes_of_spin_moments_μB": {"Mn": 4.36}}, "without_it_on_the_same_k_points": {"sizes_of_spin_moments_μB": {"Mn": 4.36}}, "list_of_orders_from_another_structure_or_filling": [{"order": "parallel spins", "energy_meV_per_magnetic_atom": 0}, {"order": "spins opposed in none of the Mn–Mn pairs at 6.94 Å and half at 7.18 Å", "energy_meV_per_magnetic_atom": 46}, {"order": "spins opposed in 2/3 of the Mn–Mn pairs at 6.94 Å and 2/3 at 7.18 Å", "energy_meV_per_magnetic_atom": 51}, {"order": "the ground state's order (spins opposed in none of the Mn–Mn pairs at 6.94 Å and all at 7.18 Å)", "energy_meV_per_magnetic_atom": 65}]}, "ground_state": {"method": "r²SCAN+U+rVV10", "program": "dft", "energy_above_hull_meV_per_atom": 83}, "notes_on_the_results": {"notes": ["By their coarse meshes of k-points, the list's energies can be several meV off.", "The runs in the list of orders had another structure, spin state or filling of the orbitals than the ground state, so their energies don't measure the coupling of its spins.", "The crystal's relaxation began in space group P-31c with 18 atoms in the primitive cell, and didn't keep that symmetry.", "Spins are opposed in all of the Mn–Mn pairs at 6.86 Å and in none at 6.99 Å. The spins form alternating (001) layers, 5.5 to 6.4 Å apart. With its spins parallel, the net moment is 5.00 μB per formula unit, which counts the spin outside the spheres too.", "This is the lowest state found from 11 collinear starts. The list's distances and energies, per Mn, are from rougher runs with fewer k-points, on the structure to which parallel spins first relaxed. With the two compared states relaxed and with the full k-points, this state lies 7.7 meV per Mn below parallel spins. The list leaves out further states, from +68 up.", "This order ends lower than in the list, after a relaxation that shifts atoms by up to 0.50 Å.", "Parallel spins gain 152 meV per Mn by a distortion that changes the crystal's symmetry, to which an opposed order led, and the comparison allows for that."]}}